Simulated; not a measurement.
{"formula": "KAsClF3", "space_group": "P-1", "property": "orbital make-up of the electronic states", "method": {"name": "r²SCAN, with Löwdin's projections of the states", "program": "our DFT code", "known_error": "In our tests on 61 crystals, our DFT code and VASP agreed within 0.05 eV on a centre and 1 point on a share nine times in ten, but another choice of orbitals often changes a share by 10 to 60% of itself, and typically moves a centre by 0.1 eV, or by 0.3 for an early metal's d and 0.7 for a metal's p."}, "notes": ["Our DFT code projects the states on free atoms' orbitals, made orthogonal by Löwdin's method, and our own script averages over energy, so counts and shares are approximate.", "A shell's centre is the mean energy of the middle 80% of its filled states, over all its element's atoms, and its marks are the means around their 10% and 90% points. Its count includes its share of the bonds, so a formally empty shell has one too.", "What a shell has below the lowest energy that is counted, as in the 2s bands of N, O and F, is left out, so its count can be short.", "Energies are from the valence-band top, and states are counted down to −12 eV, or −17 for K 3p and As 4s. A shell may have gaps between its marks, so its centre is a mean and needn't be a level. Weight in a distant band can pull a mark far out, and the centre too.", "The shares of the highest filled and the lowest empty state are means over any states that are degenerate with them. Those within 0.3 eV can differ, since a flatter band nearby can outweigh that state.", "The rest of the states lies in shells that aren't named, such as most elements' outer s, or in no orbital, as between the atoms. Most metals' empty p shells aren't projected on, so their neighbours' counts and shares take in part of that weight.", "The remaining notes are on the crystal's structure and ground state.", "The gap of a halide in r²SCAN is typically 25 to 35% too narrow, by our tests."], "structure": {"cell": {"a": 4.546, "b": 7.243, "c": 8.028, "alpha": 111.26, "beta": 99.49, "gamma": 104.8}, "sites": [["K", "2i", 0.036, 0.3375, 0.1893], ["As", "2i", 0.3335, 0.1578, 0.7118], ["Cl", "2i", 0.4339, 0.7655, 0.5794], ["F", "2i", 0.2665, 0.1187, 0.9125], ["F", "2i", 0.2551, 0.7503, 0.1815], ["F", "2i", 0.35, 0.4262, 0.8087]], "relaxed_in": "r²SCAN", "starting_structure": "a calculated one from the Open Quantum Materials Database"}, "values": {"filled_shells": {"K 3p": {"electrons_per_atom": 6.0, "centre_eV": -11.32, "lower_mark_eV": -11.4, "upper_mark_eV": -11.3}, "As 4s": {"electrons_per_atom": 1.6, "centre_eV": -7.31, "lower_mark_eV": -10.4, "upper_mark_eV": -0.5}, "As 4p": {"electrons_per_atom": 1.4, "centre_eV": -4.63, "lower_mark_eV": -6.1, "upper_mark_eV": -1.0}, "Cl 3p": {"electrons_per_atom": 5.6, "centre_eV": -0.77, "lower_mark_eV": -2.1, "upper_mark_eV": -0.2}, "F 2p": {"electrons_per_atom": 5.6, "centre_eV": -4.32, "lower_mark_eV": -6.8, "upper_mark_eV": -3.0}}, "shares_within_0.3_eV_of_the_valence_band_top_percent": {"Cl 3p": 70, "As 4s": 12, "F 2p": 11, "As 4p": 6, "the rest": 1}, "shares_within_0.3_eV_of_the_conduction_band_bottom_percent": {"As 4p": 65, "F 2p": 14, "Cl 3p": 5, "As 4s": 2, "the rest": 14}, "shares_of_the_highest_filled_state_percent": {"Cl 3p": 72, "As 4s": 12, "F 2p": 10, "As 4p": 5, "the rest": 1}, "shares_of_the_lowest_empty_state_percent": {"As 4p": 67, "F 2p": 15, "Cl 3p": 5, "As 4s": 3, "the rest": 10}}, "ground_state": {"method": "r²SCAN", "program": "our DFT code", "energy_above_hull_meV_per_atom": 0, "magnetic_order": "none"}, "notes_on_the_results": {"notes": ["The highest energy at which K 3p holds most of the states is −11.25 eV, and the next band begins 0.90 eV above that."]}, "run_times": {"this_property": ["Our DFT code, r²SCAN single point with density of states (12 atoms, 96 k-points, 936-point k-mesh for the density of states): 29 s on 16 vCPUs (AMD EPYC)."]}}